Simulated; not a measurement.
{"formula": "LiMg2InSe4", "space_group": "Pmn2_1", "property": "point defect", "of": {"defect": "Zn on Li's site"}, "method": {"name": "r²SCAN+rVV10 supercell at one k-point, searched from several starting structures in PBEsol, corrected for its size, and set against HSE06's band edges", "program": "VASP 6.6.1, with our DFT code for the band edges and the permittivity, and pydefect 0.10.1 for the correction"}, "notes": ["Charges from +1 to −3 were calculated, in a supercell of 48 atoms whose images lie 9.9 Å apart. There, at one mean-value k-point, away from Γ, VASP relaxed 20 defect structures with PBEsol, and then, with r²SCAN+rVV10, the best at each charge that the defect held. A relaxation stops, often at its first step in the second functional, once it is predicted to gain under 4 meV more in the first or 8 meV in the second, and that gain is counted. One that runs out of steps may have up to 50 meV left. The size correction (after Kumagai and Oba) uses a static permittivity of 7.0 to 7.6 by axis.", "Only the nearest neighbours are listed, so longer bonds may be left out.", "The remaining notes are on the crystal's structure and ground state.", "The gap in r²SCAN+rVV10 is typically 20 to 30% too narrow, by our tests."], "caution": "Some of these results are doubtful; see the notes after them.", "values": {"stable_charges": null, "transition_levels": null, "formation_energy_with_fermi_level_at_valence_band_top_eV": null, "formation_energy_with_fermi_level_in_mid_gap_eV": null}, "structure": {"cell": {"a": 8.431, "b": 7.248, "c": 6.813}, "sites": [["Li", "2a", 0, 0.1624, 0], ["Mg", "4b", 0.2486, 0.3324, 0.4988], ["In", "2a", 0, 0.8309, 0.4977], ["Se", "2a", 0, 0.1668, 0.6269], ["Se", "2a", 0, 0.8313, 0.1171], ["Se", "4b", 0.246, 0.3326, 0.1211]], "relaxed_in": "r²SCAN+rVV10", "starting_structure": "a calculated one from the Alexandria database"}, "ground_state": {"method": "r²SCAN+rVV10", "program": "our DFT code", "energy_above_hull_meV_per_atom": 13, "magnetic_order": "none"}, "notes_on_the_results": {"notes": ["The band edges are HSE06's, by our DFT code, 3.1 eV apart. Aligned by the mean electrostatic potential, HSE06's valence-band top lies 0.32 eV below r²SCAN+rVV10's, and its conduction-band bottom 0.15 eV above r²SCAN+rVV10's, whose gap is 2.64 eV with the supercell's settings. Unless it is said below, a deep level stays put while those edges move, so its depth changes by that edge's shift.", "The defect's levels aren't settled, since at a charge of −3 the whole cell rearranged. Started from the same rearrangement, the perfect supercell gains nothing that matters in PBEsol, so the rearrangement is the defect's own, and reaches too far for this cell.", "The study goes on without counting those runs of the defect, so none of the numbers below is settled. As the Fermi level rises through the gap, the defect's charge goes from +1 to 0. (+1/0) lies 2.61 eV above the valence-band top and 0.50 eV below the conduction-band bottom: its electron traps itself on and around one In (one with 4 Se neighbours). That comes from the closed shell's own orbital, counted from the band edge, which avoids the self-interaction that spreads such a carrier. This level moves with that edge, so HSE06's shift is no part of its depth. In our tests an electron that spreads this far over its neighbours came out up to 1 eV deeper than in HSE06, where that charge often wasn't stable.", "At a charge of +1, it has 4 Se at 2.49 Å, where Li had 4 Se at 2.54 Å. At a charge of 0 the defect has the trapped electron. 37% of its orbital is on one In, with 47% in all on four Se nearby. The In's 4 bonds to Se, of 2.58 to 2.65 Å, lengthen by between 0.14 and 0.18 Å.", "Formation energy, not settled: −0.02 eV with the Fermi level in mid-gap (−1.58 eV at the valence-band top and 1.03 eV at the conduction-band bottom), under the conditions of growth that favour the defect most, with chemical potentials, counted from the elements at 0 K, of −0.35 eV for Zn and −1.49 eV for Li, in equilibrium with solid LiInSe₂ from the Materials Project, solid InSe from the Materials Project and solid ZnSe from the Materials Project. Where the energy is below zero, the defect would form until it had moved the Fermi level. These energies put the crystal 13 meV per atom above its competing phases of other formulas, which is within the functional's error, so it is taken as level with them, which narrows the chemical potentials' range or fixes them.", "At a charge of 0 the defect can capture a hole from the valence-band top, which frees 2.61 eV. Its luminescence isn't settled, since its levels aren't, so these numbers are only for information. The atoms then move, by 4.6 amu^½ Å in mass-weighted distance, and give 0.64 eV to phonons, so the emission peaks at 1.97 eV. Of that relaxation, 0.11 eV is the correction for the cell's size, mostly for the ions' polarisation beyond it. The motion and its forces are only those within the cell. By the forces that set off that motion, the phonons' mean energy is 22 meV, and so the Huang–Rhys factor is 29. That makes the band 0.28 eV wide at half its height in the cold, and 0.44 eV at 300 K. The two states' parabolas cross 1.5 eV up, which is the classical barrier to capture without light. Any error in HSE06's gap passes into these energies.", "At a charge of −2 and −3 at least one starting structure didn't settle, or rearranged the whole cell, and is left out.", "These further numbers aren't settled. Another state at a charge of −3 isn't counted, since the whole cell rearranged. If it is counted, then by r²SCAN+rVV10's own states, at +1, 0, −1, −2 and −3, without the trapped one, the uncounted state at a charge of −3 misses being stable by 0.65 eV."], "on_the_method": {"known_error": "Twenty donors' levels were 0.15 eV from measured ones on average, but the seven deeper than 0.1 eV were 0.4 off and the worst 1.4; formation energies were 0.5 eV off for Schottky and Frenkel pairs, nearly all in halides, and a like calculation of neutral oxygen vacancies was 0.8 eV off."}}, "run_times": {"this_property": ["Our DFT code, r²SCAN single point, 2 runs (16 atoms): 16 s (24 k-points) and 33 s (96 k-points) on 4 vCPUs (Intel Xeon).", "Our DFT code, r²SCAN single point with band energies (16 atoms, 24 k-points, bands at 54 k-points): 28 s on 16 vCPUs (Intel Xeon).", "Our DFT code, r²SCAN single point with band energies, 2 runs (16 atoms, bands at 4 k-points): 20 s (24 k-points) and 26 s (54 k-points) on 4 vCPUs (Intel Xeon).", "Our DFT code, HSE06 single point with band energies (16 atoms, 36 k-points, bands at 2 k-points): 3.5 min on 16 vCPUs (Intel Xeon).", "Our DFT code, r²SCAN DFPT Γ-point phonons, permittivity and Born charges with their ground state (16 atoms, 36 k-points, further k-points of its own for the field's response): 2.1 min on 16 vCPUs (Intel Xeon).", "pydefect, finite-size charge corrections, 30 runs: 2 to 3 s each on 4 vCPUs, summing to 72 s.", "Its runs, timed or not, include those on the perfect crystal, and any on an element, but not those behind its hull of competing phases."]}}